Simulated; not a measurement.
{"formula": "HfZrO4", "space_group": "P2_1", "property": "lattice thermal conductivity", "of": {"temperature_K": 300}, "method": {"name": "the phonons' Boltzmann equation with three-phonon, four-phonon and isotope scattering, and wave-like tunnelling between branches, on forces from r²SCAN", "program": "The DFT code, phono3py 4.13 and FourPhonon 1.3, with our own scripts for the force constants", "known_error": "In our test of r²SCAN near 300 K on 44 crystals that are bonded in three dimensions, it lay typically 13% above single crystals' measured values and 50% above polycrystals', and one in ten was off by a factor of 2."}, "notes": ["The conductivity is the ordered model's. Scattering by disorder is left out, so the disordered alloy's may be several times lower, above all where it mixes unlike masses.", "The conductivity is a mean over directions, for the perfect lattice as it is at 0 K, whether or not that survives to this temperature.", "The force constants were fitted to the forces in 142 randomly displaced supercells, with Born charges found by perturbation theory with r²SCAN.", "The strongest bonds set the cubic forces' share, which says little of a loosely held atom.", "The carriers' medians are weighted by the heat that each mode carries, and that of the free path needn't be the product of the other two. These medians follow whichever modes still carry the heat, so more scattering can raise them.", "Branches are counted from the lowest at each wavevector.", "The phonons' mesh has 729 wavevectors, and a listed mode's share of the heat is that of all its equivalent wavevectors together. The modes nearest Γ also stand for the longer waves that the mesh misses, so their shares, and those of the lowest frequencies, depend on the mesh.", "Tunnelling between branches is in the conductivity, and is left out of the shares of the heat and of the medians. Tunnelling isn't calculated again for any figure in grains, with one isotope or without four-phonon scattering.", "The grains' walls are taken to scatter every phonon.", "Wavevectors q are in the reciprocal axes of the conventional cell.", "The values leave out spin–orbit coupling.", "The remaining notes are on the crystal's structure and ground state.", "The gap in r²SCAN is typically 20 to 30% too narrow, by our tests."], "structure": {"cell": {"a": 5.051, "b": 5.078, "c": 5.267, "beta": 90.03}, "sites": [["Hf", "2a", 0.2324, 0, 0.032], ["Zr", "2a", 0.2341, 0.5011, 0.4687], ["O", "2a", 0.0367, 0.2498, 0.7327], ["O", "2a", 0.0386, 0.7501, 0.7709], ["O", "2a", 0.428, 0.1387, 0.3662], ["O", "2a", 0.4338, 0.6433, 0.133]], "relaxed_in": "r²SCAN", "starting_structure": "an ordered model of a disordered alloy, made by putting other elements into a structure from the Materials Project or the Crystallography Open Database and relaxing it with the learned potential PET-OMat"}, "values": {"conductivity_W_per_m_K": 8.8, "conductivity_by_axis_W_per_m_K": {"a": 8.5, "b": 10, "c": 7.8}, "isotopically_pure_conductivity_W_per_m_K": 8.9, "conductivity_in_100_nm_grains_W_per_m_K": 5.7, "lattice_thermal_diffusivity_mm2_per_s": 3.2, "isochoric_heat_capacity_MJ_per_m3_K": 2.78, "heat_carriers": {"median_free_path_nm": 47, "median_speed_km_per_s": 3.2, "median_lifetime_ps": 12, "percent_of_heat_capacity_that_carries_half_the_heat": 0.87}, "frequency_below_which_heat_is_carried_cm-1": {"50%": 70, "90%": 250}, "percent_of_heat_by_frequency_cm-1": {"0 to 50": 29, "50 to 100": 40, "100 to 150": 10, "150 to 200": 8, "200 to 250": 3, "250 to 300": 2, "300 to 350": 1, "350 to 400": 2, "400 to 450": 2, "over 450": 3}, "percent_of_heat_by_branch": {"1": 23, "2": 31, "3": 20, "4": 1, "5": 2, "6": 2, "7 to 36": 21}, "modes_that_carry_the_most_heat": [{"branch": 3, "at": "q = (0, 1/9, 0)", "equivalent_wavevectors": 2, "frequency_cm-1": 50, "speed_km_per_s": 6.7, "lifetime_ps": 39, "percent_of_heat": 3.2}, {"branch": 2, "at": "q = (0, 1/9, 1/9)", "equivalent_wavevectors": 4, "frequency_cm-1": 39, "speed_km_per_s": 3.7, "lifetime_ps": 72, "percent_of_heat": 3.1}, {"branch": 2, "at": "q = (1/9, 1/9, 0)", "equivalent_wavevectors": 4, "frequency_cm-1": 40, "speed_km_per_s": 3.7, "lifetime_ps": 68, "percent_of_heat": 2.9}, {"branch": 3, "at": "q = (1/9, 0, 0)", "equivalent_wavevectors": 2, "frequency_cm-1": 51, "speed_km_per_s": 6.7, "lifetime_ps": 33, "percent_of_heat": 2.8}, {"branch": 3, "at": "q = (0, 0, 1/9)", "equivalent_wavevectors": 2, "frequency_cm-1": 48, "speed_km_per_s": 6.7, "lifetime_ps": 30, "percent_of_heat": 2.3}, {"branch": 2, "at": "q = (1/9, 0, −1/9)", "equivalent_wavevectors": 2, "frequency_cm-1": 38, "speed_km_per_s": 3.5, "lifetime_ps": 74, "percent_of_heat": 1.5}, {"branch": 2, "at": "q = (1/9, 0, 0)", "equivalent_wavevectors": 2, "frequency_cm-1": 29, "speed_km_per_s": 3.9, "lifetime_ps": 52, "percent_of_heat": 1.5}, {"branch": 3, "at": "q = (1/9, 1/9, 0)", "equivalent_wavevectors": 4, "frequency_cm-1": 65, "speed_km_per_s": 6.0, "lifetime_ps": 13, "percent_of_heat": 1.5}], "heat_capacity_weighted_anharmonic_linewidth_percent_of_frequency": 1.8, "cubic_forces_at_classical_thermal_displacements_percent_of_harmonic": 12, "four_phonon_percent_of_heat_carrying_phonons_scattering": 3, "tunnelling_percent_of_conductivity": 5}, "ground_state": {"method": "r²SCAN", "program": "dft", "energy_above_hull_meV_per_atom": 19, "magnetic_order": "none"}, "notes_on_the_results": {"notes": ["The conductivity would be 3% higher without four-phonon scattering, and unchanged in the relaxation-time approximation.", "Our own correction for the longest sound waves, which phono3py's mesh samples poorly, gives 14% of the conductivity.", "A separate calculation of its harmonic spectrum, by frozen waves, found no imaginary mode at its own wavevectors."]}, "run_times": {"this_property": ["Drawing of randomly displaced supercells: 2 s on 4 vCPUs (AMD EPYC).", "r²SCAN single point, 44 runs: from 8 s (60 atoms, 2×2×2 k-mesh) to 16 s (60 atoms, 9 k-points) on 16 vCPUs (AMD EPYC), summing to 8.8 min.", "r²SCAN single point, 102 runs: from 9 s (36 atoms, 2×2×2 k-mesh) to 29 s (60 atoms, 6 k-points) on 4 vCPUs (AMD EPYC), summing to 31 min.", "r²SCAN DFPT permittivity and Born charges with their ground state (12 atoms, 90 k-points, 90-point k-mesh for the density and further k-points of its own for the field's response): 8 s on 16 vCPUs (AMD EPYC).", "phono3py and FourPhonon, phonon Boltzmann transport with three-phonon scattering and randomly sampled four-phonon processes, after a fit of force constants to given forces (12 atoms, 729 three-phonon q-points): 5.8 min on 16 vCPUs (AMD EPYC).", "Together these used 6.0 vCPU-hours."]}}